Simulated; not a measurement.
{"formula": "NbCrP", "space_group": "P-62m", "property": "magnetic ground state among collinear orders", "method": {"name": "r²SCAN", "program": "dft", "known_error": "On metals of V to Ni other than oxides and halides in our tests, it told rightly whether a magnet has a net moment or is an antiferromagnet in 82 of 96, made strong magnets' net moments 14% too large on average, and gave moments to 13 of 22 that have no magnetic order. Its competing phases and elements may have used any of our builds. Put on one zero, their energies agreed within 0.13 meV per atom in nine of ten, but about one magnetic run in fifty ended in another state."}, "notes": ["The moments are spins alone, and a site's is that within a sphere whose radius is about 0.4 of its atom's shortest bond.", "r²SCAN puts the magnetic metals Cr, Fe and Co too low in energy beside many of their compounds, so one that has been made can seem unstable, most of all where that element is among its competing phases.", "Plain r²SCAN's moments in the antiferromagnetic metals that we tested were about right where the measured ones are large, but 1 to 2 μB too high where those are about 2 μB or less. Plain r²SCAN also gives moments, small or large, to many metals that have no magnetic order."], "caution": "Some of these results are doubtful; see the notes after them.", "values": {"magnetic_order": "antiferromagnetic", "kind_of_order_is_decided_in_this_method": true, "net_moment_μB_per_formula_unit": 0.0, "site_moments_μB": {"Nb": [0.12, -0.12, 0.0], "Cr": [2.01, -2.01, 1.8, -1.8]}, "list_of_orders": [{"order": "the ground state's order (spins opposed in 2/3 of the Cr–Cr pairs at 2.71 Å, none at 3.51 Å, 2/3 at 4.24 Å and 2/3 at 6.36 Å)", "energy_meV_per_magnetic_atom": -103}, {"order": "spins opposed in 2/3 of the Cr–Cr pairs at 2.71 Å, none at 3.51 Å, 2/3 at 4.24 Å and none at 6.36 Å", "energy_meV_per_magnetic_atom": -89}, {"order": "spins opposed in none of the Cr–Cr pairs at 2.71 Å, none at 3.51 Å, 2/3 at 4.24 Å and 2/3 at 6.36 Å", "energy_meV_per_magnetic_atom": -6.5}, {"order": "parallel spins", "energy_meV_per_magnetic_atom": 0}]}, "structure": {"cell": {"a": 6.364, "c": 3.507}, "sites": [["Nb", "3f", 0.4113, 0, 0], ["Cr", "3g", 0.7542, 0, 0.5], ["P", "1a", 0, 0, 0], ["P", "2d", "1/3", "2/3", 0.5]], "relaxed_in": "r²SCAN", "starting_structure": "a calculated one from the Open Quantum Materials Database"}, "ground_state": {"method": "r²SCAN", "program": "dft", "energy_above_hull_meV_per_atom": 25}, "notes_on_the_results": {"notes": ["By their coarse meshes of k-points, the list's energies can be several meV off.", "The crystal lies 25 meV per atom above another structure of this formula, one from the Materials Project in space group Pnma.", "Spins are opposed in 2/3 of the Cr–Cr pairs at 2.71 Å and in none at 3.51 Å. The spins form alternating (100) layers, 1.4 to 2.8 Å apart.", "This is the lowest state found from 22 collinear starts. The list's distances and energies, per Cr, are from rougher runs with fewer k-points, on one structure close to the final one. With the two compared states relaxed and with the full k-points, this state lies 87 meV per Cr below parallel spins. The list leaves out further states, from +13.6 up.", "By our own fit to the orders' energies, the Cr–Cr pairs at 2.71 Å favour opposed spins, yet this order has 1/3 of them parallel. So a non-collinear order, which this search leaves out, is likely to be lower.", "In its magnetic order, a distortion strains the crystal by up to 0.3% and shifts atoms by up to 0.03 Å, which is averaged out in the structure that is given."]}}